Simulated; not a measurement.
{"what": "The least recoil energy that knocks H off a surface, as in sputtering and in the ion step of plasma atomic layer etching", "surface": "amorphous SiO₂ with 2.1 OSiMe₃ and 2.1 OH per nm²", "kick": "It's given to the H atom, along the outward normal.", "series": "Other records change the material, its ending, the modifier, its coverage, the kicked atoms or the angle.", "method": "Born–Oppenheimer molecular dynamics in plane-wave PAW DFT, with r²SCAN in VASP, a cutoff of 400 eV and no dipole correction. It has Γ alone, Gaussian smearing of 0.08 eV, whose free energy it follows, and the PAW files C, H, O and Si.", "search": "The kicked atoms are given one common velocity, and the rest start still, at 0 K. Velocity Verlet moves them on VASP's forces, with no thermostat and a time step that keeps each move under about 0.1 Å. As bonds stretch, the electrons are solved again from spin-polarised starts, and a lower state is taken. A trial near the threshold then goes back to about where that state became the lower. The energy that it still gains is added to the outward motion of the kicked atoms and their ligands. A trial ends once the leading atom has turned back, or has come clear, with whatever it carries, by 2.5 Å more than the covalent radii's sum and at least 4 Å, or by 0.8 Å less once it's over the whole slab and pulled by under 0.2 eV/Å. One that does neither in 1.6 ps or 700 steps, or that nears the slab's next image, counts as not leaving. One that is clear counts as leaving if it has energy to spare. That is its kinetic energy along the normal, less the binding that remains and the numerical drift of the total energy, of which a hot molecule, or one with atoms that weren't kicked, is charged only its rise's share. The binding comes from the slab and the fragment calculated apart, each neutral and as it stands. Kicks are tried until one that takes it off and one that doesn't lie within 6%. That assumes that a stronger kick never does less, which can fail where the atom runs into others or can take them with it. Where that seemed likely, a weaker kick was tried too.", "limits": "This is one site and one direction, and counts only the first flight. What leaves is taken to be neutral, and the electrons stay in their lowest state that was found. Their total spin is free to change, which a real flight may be too quick for, and would then cost more. There are no vibrations, which would spread the threshold, and no spin–orbit coupling, which would lower it for a heavy open-shell atom. It isn't the ion energy at which sputtering begins, since an ion passes on only part of its energy, and that has to be turned outwards.", "check_against_measurements": "Three thresholds in r²SCAN were checked against electron-beam damage. A threshold's largest part is the energy to free an atom, which was checked by 24 elements' cohesive energies, without zero-point or spin–orbit terms. In r²SCAN those are a mean of 0.36 eV (6%) off, and the differences between elements 0.51 eV (25%), of which 94% have the right sign. The three thresholds meet the marks that were set beforehand, and those differences miss theirs, of 20%. Neither check has a surface of this sort, so it's unchecked.", "slab": "C₉H₃₆O₆₀Si₃₂, over 145 Å². The slab was cut from a glass that the learned potential PET-MAD-S 1.6 quenched from the melt, and that r²SCAN+rVV10 relaxed to zero stress. Its lower part is held, and the cut bonds there are capped with H or OH. That potential chose which silanols to condense, and annealed the top, and r²SCAN+rVV10 then chose among several forms. SiMe₃ took the place of H in half of the silanols. This is one patch of 1.5 nm² of one glass, whose sites differ from each other and from other patches'. It has strained small rings, and hollows about 5 Å deep. Its lattice is r²SCAN+rVV10's, from our DFT code. Its free atoms were relaxed in r²SCAN in VASP, to a largest force of 0.04 eV/Å.", "threshold_in_r²SCAN": {"eV": 4.83, "between_eV": [4.705, 4.964], "found": "as the middle of those two kicks, to within 2.7%", "the_H_leaves_just_above_it_as": "H", "ratio_to_the_frozen_removal_energy": 1.01}, "the_kicked_atoms": {"about": "In r²SCAN, before the kick. Bonds are judged by distance, up to 1.25 times the covalent radii's sum, but none is counted between a compound's cations, and only one for an H on a non-metal. Bader's charges scatter by about 0.1 e between like atoms.", "kicked_mass_Da": 1.0, "depth_of_the_H_under_the_highest_atom_Å": 0.0, "bonds_to_the_rest_Å": {"H–C": [1.1]}, "Bader_charges_e": {"the_kicked_H": 0.04, "mean_of_the_atoms_that_hold_it": {"C": -0.81}}, "the_slab's_gap_on_these_k_points_eV": 5.7}, "frozen_removal_energy": {"about": "The energy to take the kicked atoms far away with every atom frozen, theirs and the slab's, as single points on the r²SCAN structure. The slab and the free atoms are each neutral, and each the lowest that a few starting spins led to. The other methods start from r²SCAN's electronic states, and only rVV10 has long-range dispersion. Nothing relaxes, so it's more than a desorption energy.", "eV": {"r²SCAN": 4.8, "r²SCAN+rVV10": 4.81, "PBEsol": 5.07, "RPBE": 4.76, "HSE06": 4.88}, "the_methods": "agree that it costs energy", "spread_eV": 0.31, "spread_%_of_r²SCAN's": 6.5, "moments_in_r²SCAN_μB": {"free H": 1, "the slab that is left": 1.0}}, "trials_in_r²SCAN": [{"kick_eV": 4.705, "outcome": "the H turned back", "after_fs": 20, "steps_calculated": 27, "highest_rise_Å": 1.56, "gained_by_changes_of_spin_state_eV": 0.02, "drift_of_the_total_energy_%_of_the_kick": 0.1}, {"kick_eV": 4.964, "outcome": "H leaves", "after_fs": 53, "steps_calculated": 51, "highest_rise_Å": 2.76, "kinetic_energy_along_the_normal_eV": 0.02, "binding_that_remains_eV": 0.01, "spare_eV": 0.01, "gained_by_changes_of_spin_state_eV": 0.02, "drift_of_the_total_energy_%_of_the_kick": 0.1}, {"kick_eV": 5.237, "outcome": "H leaves", "after_fs": 29, "steps_calculated": 40, "highest_rise_Å": 3.07, "kinetic_energy_along_the_normal_eV": 0.23, "binding_that_remains_eV": 0.01, "spare_eV": 0.21, "gained_by_changes_of_spin_state_eV": 0.03, "drift_of_the_total_energy_%_of_the_kick": 0.1}, {"kick_eV": 7.016, "outcome": "H leaves", "after_fs": 10, "steps_calculated": 29, "highest_rise_Å": 2.38, "kinetic_energy_along_the_normal_eV": 2.11, "binding_that_remains_eV": 0.06, "spare_eV": 2.04, "gained_by_changes_of_spin_state_eV": 0.05, "drift_of_the_total_energy_%_of_the_kick": 0.1}], "the_slowest_flight_that_left": {"about": "In r²SCAN, after the kick of 4.964 eV. The rise, the kinetic energy and the pull are along the normal, for the centre of mass of the kicked atoms with any ligands that hung on them, less any that have broken away. Their moment is that within the PAW spheres, which hold only part of it.", "columns": ["fs", "rise_Å", "kinetic_energy_eV", "the_cell's_potential_energy_eV", "pull_back_eV_per_Å", "moment_μB"], "rows": [[1.86, 0.53, 3.26, 1.68, 4.42, 0.0], [4.44, 1.04, 1.19, 3.61, 3.51, 0.0], [8.74, 1.51, 0.34, 4.34, 1.09, 0.32], [20.0, 2.02, 0.04, 4.51, 0.15, 0.37], [42.08, 2.53, 0.03, 4.67, 0.01, 0.38]], "hardest_pull_eV_per_Å": 4.42, "at_a_rise_of_Å": 0.53, "as_H_comes_clear": {"angle_from_the_normal_deg": 60, "kinetic_energy_of_its_sideways_motion_eV": 0.07, "kinetic_energy_of_the_slab_eV": 0.28, "largest_move_of_an_atom_of_the_slab_Å": 1.63}}, "least_energy_of_a_particle_that_could_give_the_kick": {"about": "By the kinematics of one elastic head-on collision, from the r²SCAN threshold. They hold only for one direct hit from behind the atom, as by an electron that has crossed a thin foil, and aren't thresholds for a plasma's ions.", "an_ion_eV": {"He": 7.52, "Ne": 26.7, "Ar": 50.3, "Kr": 103.0, "Xe": 160.0}, "an_electron_keV": 2.22}, "tests_of_the_method": {"The frozen removal energy in r²SCAN on a shifted 2×2 mesh": {"eV": 4.8, "difference_eV": 0.0, "difference_%": 0.0}, "The frozen removal energy in r²SCAN with harder or semicore PAW files at 600 eV": {"eV": 4.82, "difference_eV": 0.03, "difference_%": 0.5}}, "structure": {"about": "In Å, with atoms counted from 0.", "cell": [[12.048, 0.0, 0.0], [-0.184, 12.041, 0.0], [0.0, 0.0, 27.5]], "symbols": ["O", "Si", "Si", "Si", "O", "Si", "O", "O", "O", "O", "O", "O", "O", "O", "O", "O", "Si", "Si", "Si", "Si", "Si", "Si", "O", "Si", "O", "O", "O", "O", "O", "O", "O", "O", "O", "Si", "O", "O", "Si", "O", "O", "O", "Si", "O", "Si", "O", "Si", "Si", "Si", "Si", "O", "O", "O", "Si", "O", "O", "O", "O", "Si", "O", "O", "O", "O", "Si", "O", "O", "O", "O", "Si", "O", "Si", "O", "Si", "Si", "O", "Si", "Si", "O", "O", "O", "Si", "O", "H", "H", "O", "O", "H", "H", "H", "H", "O", "O", "H", "O", "H", "O", "H", "O", "Si", "C", "H", "H", "H", "C", "H", "H", "H", "C", "H", "H", "H", "O", "Si", "C", "H", "H", "H", "C", "H", "H", "H", "C", "H", "H", "H", "O", "Si", "C", "H", "H", "H", "C", "H", "H", "H", "C", "H", "H", "H"], "positions": [[8.161, 3.645, 3.092], [6.606, 3.958, 3.436], [6.571, 8.685, 3.449], [0.771, 0.764, 3.654], [7.192, 10.182, 3.744], [9.444, 3.98, 4.027], [5.076, 8.57, 4.086], [7.549, 7.546, 4.092], [5.941, 2.668, 4.148], [2.237, 0.405, 4.21], [6.488, 5.182, 4.481], [9.145, 0.083, 4.704], [11.695, 0.874, 4.784], [9.067, 5.368, 4.81], [3.884, 10.753, 4.875], [9.703, 2.679, 4.951], [7.654, 6.183, 4.968], [7.948, 10.878, 5.0], [10.2, 1.178, 5.301], [4.285, 9.267, 5.312], [3.005, 4.293, 5.33], [3.326, 0.06, 5.346], [8.806, 9.659, 5.647], [5.364, 2.515, 5.668], [4.468, 1.167, 5.663], [2.974, 5.887, 5.467], [2.968, 8.441, 5.835], [4.383, 3.751, 5.983], [1.806, 3.582, 6.162], [6.863, 11.426, 6.101], [7.329, 6.425, 6.535], [5.329, 9.28, 6.562], [2.308, 11.819, 6.685], [2.832, 7.022, 6.576], [6.534, 2.609, 6.806], [10.338, 1.096, 6.908], [9.202, 9.463, 7.211], [4.128, 7.025, 7.569], [10.677, 10.014, 7.491], [11.737, 3.251, 7.582], [1.306, 3.308, 7.683], [9.01, 7.953, 7.716], [7.097, 11.47, 7.705], [9.04, 3.155, 7.819], [4.963, 8.39, 7.91], [7.667, 7.07, 7.973], [10.458, 2.343, 7.952], [7.597, 2.425, 8.021], [1.396, 6.796, 7.3], [7.928, 0.845, 8.085], [8.172, 10.343, 8.1], [2.01, 0.283, 8.143], [1.971, 1.916, 8.229], [0.325, 11.809, 8.38], [6.407, 7.977, 8.496], [1.709, 4.577, 8.643], [11.401, 10.607, 8.808], [5.852, 11.258, 8.715], [3.968, 9.239, 8.856], [7.955, 6.023, 9.153], [2.766, 11.611, 9.263], [1.172, 6.119, 8.768], [7.075, 2.756, 9.524], [0.22, 9.361, 9.361], [10.735, 1.807, 9.445], [10.307, 11.247, 9.851], [3.362, 10.263, 9.955], [11.721, 6.121, 9.387], [5.955, 11.206, 10.362], [9.729, 7.042, 10.825], [10.294, 0.701, 10.534], [8.304, 6.256, 10.742], [2.268, 9.508, 10.889], [7.331, 1.849, 10.869], [1.142, 8.479, 10.366], [4.566, 10.651, 10.947], [6.239, 0.666, 10.917], [8.762, 1.087, 10.923], [11.256, 6.546, 10.914], [0.111, 7.829, 11.424], [5.891, 4.253, 2.189], [6.495, 8.504, 2.0], [0.771, 2.226, 2.933], [0.269, 11.59, 2.618], [10.634, 4.226, 3.212], [2.94, 4.14, 3.884], [1.397, 2.37, 2.221], [11.44, 11.547, 2.236], [1.944, 7.193, 9.733], [7.14, 10.203, 10.846], [7.972, 10.212, 10.352], [7.147, 7.112, 11.484], [6.997, 8.045, 11.272], [8.572, 4.865, 11.476], [7.928, 4.2, 11.769], [11.531, 5.334, 11.911], [11.861, 4.924, 13.481], [10.252, 4.533, 14.323], [9.594, 5.409, 14.312], [9.726, 3.726, 13.807], [10.402, 4.236, 15.366], [0.949, 3.457, 13.39], [0.497, 2.656, 12.798], [1.891, 3.732, 12.905], [1.186, 3.06, 14.382], [0.66, 6.353, 14.326], [0.023, 7.243, 14.346], [0.91, 6.096, 15.361], [1.589, 6.627, 13.816], [11.191, 0.742, 11.861], [11.102, 11.896, 13.278], [0.847, 11.552, 13.61], [0.961, 11.005, 14.553], [1.299, 10.943, 12.823], [1.61, 0.436, 13.692], [10.526, 0.854, 14.651], [10.505, 0.264, 15.574], [11.077, 1.775, 14.855], [9.494, 1.128, 14.411], [10.132, 10.321, 13.073], [10.539, 9.671, 12.293], [10.142, 9.751, 14.009], [9.082, 10.522, 12.832], [7.06, 2.794, 12.153], [5.643, 3.378, 12.88], [6.197, 4.641, 14.12], [6.657, 5.506, 13.634], [5.338, 5.007, 14.693], [6.917, 4.222, 14.83], [4.629, 4.153, 11.528], [5.223, 4.882, 10.966], [4.252, 3.41, 10.818], [3.766, 4.692, 11.932], [4.768, 1.953, 13.686], [3.874, 2.307, 14.211], [4.45, 1.208, 12.951], [5.407, 1.451, 14.42]], "held_atoms": [0, 1, 2, 3, 4, 5, 6, 7, 8, 9, 10, 11, 12, 13, 14, 15, 16, 17, 18, 19, 21, 22, 26, 29, 31, 32, 80, 81, 82, 83, 84, 85, 86, 87], "kicked_atoms": [116], "direction_of_the_kick": [0, 0, 1], "moves_of_over_0.2_Å_by_the_end_of_the_trial_at_4.964_eV": {"C 115": [0.16, -0.16, 0.24], "H 116": [0.25, 1.99, 2.76], "H 117": [-0.17, -0.03, 0.28], "H 118": [0.57, -0.85, 1.26]}}, "run_times": ["r²SCAN relaxation in VASP (137 atoms): 1,265 s on 32 vCPUs (AMD EPYC).", "single point in VASP (r²SCAN), 9 runs (136 to 137 atoms): 62 to 420 s each on 32 vCPUs (AMD EPYC, Intel Xeon).", "single points of a free atom or molecule in VASP, in several spin states (r²SCAN), 2 runs (1 atoms): 19 to 30 s each on 16 vCPUs (AMD EPYC, Intel Xeon).", "a leg of a r²SCAN trajectory in VASP, 4 runs (137 atoms): 1,738 to 2,856 s each on 32 vCPUs (AMD EPYC).", "single points in VASP (r²SCAN, r²SCAN+rVV10, PBEsol, RPBE), 2 runs (136 to 137 atoms): 151 to 293 s each on 32 vCPUs (AMD EPYC).", "single points of a free atom or molecule in VASP, in several spin states (r²SCAN, r²SCAN+rVV10, PBEsol, RPBE) (1 atoms): 44 s on 16 vCPUs (Intel Xeon).", "r²SCAN single point in VASP, with Bader's charges by critic2 (137 atoms): 113 s on 32 vCPUs (AMD EPYC).", "single points in VASP (r²SCAN, HSE06), 2 runs (136 to 137 atoms): 504 to 811 s each on 32 vCPUs (AMD EPYC).", "single points of a free atom or molecule in VASP, in several spin states (r²SCAN, HSE06) (1 atoms): 64 s on 16 vCPUs (AMD EPYC)."]}